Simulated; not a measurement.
{"material": "amorphous Ni₆₃Si₂₈Cu₉", "nominal_atomic_percent": {"Cu": 9.0, "Ni": 63.0, "Si": 28.0}, "how_its_cells_were_made": "The learned potential PET-MAD-S 1.6 cooled 6 melts of about 100 atoms (starting temperature 1700 to 1900 K) at 18 to 62 K/ps, with its pressure corrected to DFT's, to 45% of their starting temperature, and then to 300 K in a few ps. VASP, in r²SCAN at one k-point, without spin, then relaxed each glass's atoms and volume at 0 K. So fast a quench leaves more disorder than a real glass has, and the composition may really crystallise or unmix.", "cell": "Number 2 of 6. One cell's values scatter about the glass's.", "atoms_in_the_cell": {"Cu": 10, "Ni": 64, "Si": 28}, "structure": {"method": "A learned potential's quench, relaxed in r²SCAN by VASP.", "cubic_cell_side_angstrom": 10.385, "positions_angstrom": {"Cu": [[2.45, 1.9, 0.08], [0.78, 0.02, 5.34], [0.55, 5.79, 7.96], [10.26, 10.01, 7.66], [1.87, 7.84, 1.57], [9.06, 9.06, 5.73], [3.3, 3.25, 1.78], [7.67, 2.17, 6.55], [9.97, 4.31, 1.29], [0.06, 6.27, 5.27]], "Ni": [[7.34, 3.56, 4.64], [7.59, 4.12, 0.27], [10.01, 10.15, 10.15], [9.9, 8.53, 1.69], [3.38, 3.02, 5.89], [3.09, 0.57, 5.25], [7.05, 7.71, 6.2], [5.65, 4.61, 9.01], [5.74, 8.31, 0.24], [2.63, 9.36, 7.21], [8.7, 0.47, 1.62], [3.34, 4.54, 9.98], [6.29, 10.18, 1.95], [0.46, 1.9, 9.18], [7.29, 4.72, 7.22], [2.28, 3.99, 3.81], [8.38, 7.27, 3.75], [1.68, 10.24, 1.11], [9.13, 7.27, 7.44], [4.01, 6.78, 1.04], [4.93, 10.17, 3.88], [9.56, 3.94, 5.84], [8.6, 1.1, 8.54], [4.97, 4.01, 3.78], [6.3, 5.97, 4.58], [3.81, 0.62, 8.71], [1.96, 6.46, 3.8], [8.39, 6.24, 1.37], [8.41, 2.76, 2.4], [1.93, 1.27, 7.28], [4.2, 7.7, 3.5], [5.22, 4.51, 1.24], [3.89, 5.83, 5.23], [4.7, 8.45, 5.81], [9.23, 3.68, 8.55], [8.9, 7.99, 9.82], [1.13, 2.49, 5.33], [6.31, 0.69, 8.27], [3.7, 4.83, 7.51], [5.52, 1.86, 5.2], [9.29, 1.5, 4.59], [2.49, 9.61, 3.28], [4.45, 6.73, 9.07], [5.85, 2.31, 2.39], [7.49, 9.86, 10.06], [6.82, 10.17, 5.79], [5.2, 2.63, 7.52], [2.71, 6.97, 7.15], [6.91, 7.0, 8.56], [0.18, 6.38, 0.11], [5.3, 8.87, 8.18], [0.39, 1.97, 1.43], [0.4, 8.37, 4.04], [3.92, 0.86, 1.71], [4.84, 2.5, 10.11], [1.8, 1.54, 3.24], [6.95, 1.69, 0.4], [1.25, 3.58, 7.56], [1.89, 5.3, 1.46], [9.06, 4.95, 3.55], [8.29, 9.65, 3.58], [3.29, 8.81, 9.95], [6.2, 6.82, 2.32], [0.91, 8.13, 8.9]], "Si": [[1.08, 4.1, 9.85], [8.67, 5.76, 9.3], [0.71, 8.08, 6.6], [3.77, 5.54, 2.83], [7.71, 8.47, 1.52], [0.15, 10.38, 2.91], [8.28, 5.83, 5.61], [1.89, 4.91, 5.88], [4.1, 9.03, 1.73], [6.37, 8.41, 4.12], [7.17, 1.18, 3.81], [7.04, 2.84, 8.82], [5.27, 0.14, 10.28], [0.08, 3.18, 3.46], [3.88, 2.03, 3.72], [1.7, 10.27, 9.21], [2.58, 8.31, 5.08], [10.04, 1.94, 6.93], [5.45, 4.17, 5.95], [5.25, 6.55, 7.01], [9.05, 2.24, 0.11], [7.77, 9.2, 7.9], [0.06, 6.47, 2.56], [2.34, 6.6, 9.76], [7.0, 4.59, 2.6], [3.19, 2.82, 8.43], [4.72, 0.24, 6.68], [6.28, 6.13, 0.14]]}}, "density": {"method": "The volume that VASP's r²SCAN gave after the learned potential's quench.", "known_error": "Against 31 measured amorphous metals it was 3% high on average, and its root-mean-square error in a change was 9%.", "g_per_cm3": 7.68}, "resistivity": {"method": "Calculated by the Kubo–Greenwood formula, in r²SCAN without spin, by our plane-wave PAW DFT code, at 500 eV on a shifted 3×3×3 mesh. The formula's delta function is broadened to a half-width of 0.1 eV at 1/e of its height. The conductivity is averaged over the axes. The structure is VASP's relaxed one, with no thermal motion, so the temperature enters only by the Fermi function. Spin–orbit coupling, localisation beyond the cell, and a real sample's impurities, voids and surfaces are left out.", "known_error": "It narrowly missed our bar on 93 measured amorphous metals with under 40% of Mn, Fe and Co. It was about 10% low on average, and the root-mean-square error of the logarithm was 26% (32% among films), against 53% for one constant. By a split made afterwards, the 71 that are based on transition metals give 21% against 28%, with 83% of clearly different pairs in the right order, where our bar is 85%. All ten that measure over 300 µΩ cm came out at 0.4 to 0.7 of that. Only one of the 93 held nitrogen, and none was a boride or phosphide of an early transition metal.", "cautions": ["Some of these results are doubtful; see the notes after them."], "at_300_k_microohm_cm": 116.0, "at_other_broadenings_microohm_cm": {"0.05 eV": 124.0, "0.2 eV": 113.0, "0.4 eV": 129.0}, "notes_on_the_results": {"cautions": ["In this cell, Bragg reflections are stronger than in most of our glasses, and such partial order can lower the resistivity.", "In this cell, the program found no broadening at which the conductivity is level at 300 K.", "Among the checked alloys that were calculated at 100 to 200 µΩ cm, one constant did as well as this method (22%), so a small difference from another such alloy may not be real."]}}, "density_of_states": {"method": "Our sums over the same levels, in r²SCAN without spin, by our plane-wave PAW DFT code, each broadened by exp(−x²/s²) with s = 0.15 eV, and counting both spins.", "known_error": "It wasn't checked against measurements. A measured Sommerfeld coefficient is larger than the bare one, by the electrons' coupling to vibrations and spins.", "at_the_fermi_level_per_ev_and_atom": 0.55}, "run_times": ["r²SCAN ground state and Kubo–Greenwood sums in our DFT code (102 atoms): 170 s on 16 vCPUs (AMD EPYC)."]}